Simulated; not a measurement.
{"material": "amorphous Al₆₀Zr₄₀ oxide", "family": "amorphous high-κ oxides", "design": {"base": "Al", "second": "Zr", "second_percent": 40, "third": null, "third_percent": 0, "fourth": null, "fourth_percent": 0, "nitrogen": 0}, "nominal_atomic_percent": {"Al": 22.22, "O": 62.96, "Zr": 14.81}, "method": "The learned potential PET-MAD-S 1.6 cooled 6 melts of about 99 atoms (starting temperature 3600 to 4000 K) at 79 to 87 K/ps, with its pressure corrected to DFT's, to 45% of their starting temperature, and then to 300 K in a few ps. r²SCAN+rVV10 then relaxed each glass's atoms and volume at 0 K. Springs kept the hot anions from pairing. So fast a quench leaves more disorder than a real glass has, and the composition may really crystallise or unmix. VASP then calculated the cells in r²SCAN+rVV10 at one k-point, without spin. A cell counts as relaxed if no force is over 0.15 eV/Å. A learned potential proposes how the ions follow a strain or a field, and directions in which it slides are pinned. That can leave one cell's modulus a fifth too high. The moduli are Voigt's averages, an upper bound. Neighbours are counted within 1.32 times the cation's usual distance to its three nearest anions, and their means are over the cations. The mean bond length averages each kind of bond's median. The formation energy is from the elements' crystals and molecules, whose runs had their own cutoff and k-meshes, with no correction. The electrons' responses are plain r²SCAN's. The spectrum is of independent electrons on a finer mesh, with the empty bands raised by HSE06's shift. Tauc's line is fitted where α is 30,000 to 200,000 per cm, and no gap is given where it ends well below the cells' lowest transitions. The index is at 633 nm, from ε∞ in a finite field, with that spectrum's dispersion.", "check_against_measurements": {"summary": "Against measurements on dense films and bulk glasses of oxides and oxynitrides, this method's mean error, and its root-mean-square error in a change, were: density 1% low and 5% (45 cases); Young's modulus 18% low and 21% (29 cases); index 1% high and 3% (34 cases); dielectric constant κ 3% low and 37% (76 cases); Tauc gap 13% low and 23% (31 cases, and 1 with no value). Over amorphous materials of all sorts, they were 1% high and 2% for 50 bond lengths, and 1% high and 13% for 53 coordination numbers. No formation energy or thermal conductivity was compared.", "properties": {"density": {"bar": "met", "least_change_taken_as_resolved": "12%"}, "Young's modulus": {"bar": "missed, with an error in a change of 21% (23% among films), against a bar of 11% and 64% for predicting no change", "least_change_taken_as_resolved": "26%"}, "refractive index": {"bar": "missed, with an error in a change of 4.1% among films, against a bar of 3.5% and 19% for predicting no change", "least_change_taken_as_resolved": "7%"}, "dielectric constant κ": {"bar": "missed, with an error in a change of 37% (45% among films), against a bar of 15% and 90% for predicting no change", "least_change_taken_as_resolved": "57%"}, "Tauc gap": {"bar": "missed, with an error in a change of 23%, against a bar of 9% and 39% for predicting no change", "least_change_taken_as_resolved": "26%"}, "mean bond length": {"bar": "missed, with an error in a change of 2.7% among films, against a bar of 2% and 22% for predicting no change", "least_change_taken_as_resolved": "4%"}, "mean coordination number": {"bar": "missed, with an error in a change of 13% (15% among films), against a bar of 10% and 69% for predicting no change", "least_change_taken_as_resolved": "17%"}}}, "known_limit": "In the comparison with measurements, five of nine films with much La or Zr had a calculated κ of 1.6 to 1.8 times the measured one, though two of LaLuO₃ had a third too little. So a rise in κ that comes from adding either may not be real.", "density_g_per_cm3": {"mean": 4.254, "standard_error": 0.041, "cells": 6}, "youngs_modulus_gpa": {"mean": 151.442, "standard_error": 4.063, "cells": 6}, "refractive_index": {"mean": 1.917, "standard_error": 0.011, "cells": 4}, "static_dielectric_constant": {"mean": 15.117, "standard_error": 0.811, "cells": 4}, "tauc_gap_ev": {"mean": 5.494, "standard_error": 0.049, "cells": 4}, "mean_coordination": {"mean": 5.373, "standard_error": 0.063, "cells": 6}, "mean_bond_length_angstrom": {"mean": 1.964, "standard_error": 0.005, "cells": 6}, "formation_energy_ev_per_atom": {"mean": -3.402, "standard_error": 0.003, "cells": 6}, "reuss_lower_bound_on_youngs_modulus_gpa": 140.974, "neighbours": {"Al": {"O": {"number": 4.629, "median_distance_angstrom": 1.807}}, "O": {"Al": {"number": 1.634, "median_distance_angstrom": 1.807}, "Zr": {"number": 1.527, "median_distance_angstrom": 2.132}}, "Zr": {"O": {"number": 6.489, "median_distance_angstrom": 2.132}}}, "spectrum": {"note": "Near and below the gap it includes the defect states that so fast a quench leaves.", "photon_energy_ev": [4.5, 5.0, 5.5, 6.0, 6.5, 7.0, 7.5, 8.0, 8.5], "epsilon_2": [0.0, 0.001, 0.051, 0.33, 1.184, 2.314, 3.059, 3.402, 3.659]}, "notes_on_the_results": {"remarks": ["HSE06's highest filled and lowest empty levels at Γ, which may be a defect's, lie 5.19, 5.47, 5.23, 5.02 eV apart in the cells. It puts the six levels on each side of the gap 1.19 eV further apart, on average, than r²SCAN does.", "Tauc's line is fitted to the cells' mean r²SCAN spectrum of independent electrons, raised by that much, where α is 30,000 to 200,000 cm⁻¹. α first reaches 10,000 cm⁻¹ at 5.60 eV and 100,000 cm⁻¹ at 6.30 eV.", "The cells' own indices are 1.890, 1.927, 1.911, 1.941, and those cells' mean density is 4.268 g/cm³."]}, "run_times": ["melt and quench on the learned potential PET-MAD-S 1.6 (with VASP's single points, to correct its pressure), 6 runs (97 to 100 atoms): 4,311 to 6,505 s each on 4 vCPUs (AMD EPYC).", "r²SCAN+rVV10 relaxation in VASP, 6 runs (97 to 100 atoms): 360 to 497 s each on 16 vCPUs (AMD EPYC).", "r²SCAN response to a field in VASP, 4 runs (97 to 100 atoms): 655 to 1,665 s each on 16 vCPUs (AMD EPYC, Intel Xeon).", "r²SCAN+rVV10 force constants in VASP, 4 runs (97 to 100 atoms): 388 to 711 s each on 16 vCPUs (AMD EPYC).", "r²SCAN+rVV10 elastic constants in VASP, 6 runs (97 to 100 atoms): 600 to 1,124 s each on 16 vCPUs (AMD EPYC, Intel Xeon).", "HSE06 levels in VASP, 4 runs (97 to 100 atoms): 136 to 235 s each on 16 vCPUs (AMD EPYC).", "r²SCAN optical spectrum in VASP, 4 runs (97 to 100 atoms): 742 to 941 s each on 16 vCPUs (AMD EPYC, Intel Xeon)."]}